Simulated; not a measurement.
{"formula": "SnBi3Sb4", "space_group": "Amm2", "property": "electric field gradients and quadrupole couplings", "method": {"name": "r²SCAN+rVV10", "program": "dft", "known_error": "In our tests on 74 crystals, 83 quadrupole couplings of various elements lay typically 10% from the measured ones, and within 25% four times in five, though small ones can be far off."}, "notes": ["The gradients are for atoms at rest. Vzz is the tensor's principal value of largest size. A coupling is the size of eQVzz/h, for the isotope's tabulated quadrupole moment Q (Stone, IAEA, INDC(NDS)-0833, 2021, and for Bi arXiv:2503.19488). A site's number counts its element's sites in the structure's order. The gradients are calculated with harder PAW data than usual, which can change the gradients at elements other than Bi by about a tenth.", "Spin–orbit coupling is left out, which can move the gradients at and beside Sn, Bi and Sb. In our tests it moved some heavy elements' by next to nothing, and Bi's in Bi₂Se₃ by over half."], "values": {"sites": {"Sn": {"Vzz_1e21_V_per_m2": 4.63, "asymmetry": 0.3}, "Bi1": {"Vzz_1e21_V_per_m2": 10.4, "asymmetry": 0.32, "Vzz_axis": "along b (towards a neighbouring Sb)", "isotope": "209Bi", "quadrupole_coupling_size_MHz": 106, "highest_NQR_line_MHz": 17.5}, "Bi2": {"Vzz_1e21_V_per_m2": 5.35, "asymmetry": 0.68, "Vzz_axis": "towards a neighbouring Sb", "isotope": "209Bi", "quadrupole_coupling_size_MHz": 54.6, "highest_NQR_line_MHz": 8.75}, "Sb1": {"Vzz_1e21_V_per_m2": 11.5, "asymmetry": 0.32, "isotope": "121Sb", "quadrupole_coupling_size_MHz": 151, "highest_NQR_line_MHz": 44.4}, "Sb2": {"Vzz_1e21_V_per_m2": -1.7, "asymmetry": 0.22, "isotope": "121Sb", "quadrupole_coupling_size_MHz": 22.3, "highest_NQR_line_MHz": 6.63}, "Sb3": {"Vzz_1e21_V_per_m2": -2.83, "asymmetry": 0.32, "isotope": "121Sb", "quadrupole_coupling_size_MHz": 37.1, "highest_NQR_line_MHz": 10.9}}}, "structure": {"cell": {"a": 4.374, "b": 12.459, "c": 9.392}, "sites": [["Sn", "2a", 0, 0, 0], ["Bi", "2a", 0, 0, 0.4988], ["Bi", "4e", 0.5, 0.2496, 0.2486], ["Sb", "2b", 0.5, 0, 0.2043], ["Sb", "2b", 0.5, 0, 0.7166], ["Sb", "4d", 0, 0.245, 0.9625]], "relaxed_in": "r²SCAN+rVV10", "starting_structure": "a calculated one from the Alexandria database"}, "ground_state": {"method": "r²SCAN+rVV10", "program": "dft", "energy_above_hull_meV_per_atom": 24, "magnetic_order": "none"}, "notes_on_the_results": {"notes": ["By Löwdin's projections, Bi1's p orbital along the axis of Vzz holds 0.98 electrons, and the two across it 0.99 each on average; Bi2's p orbital along the axis of Vzz holds 0.98 electrons, and the two across it 0.99 each on average. These counts move charge from anions to cations, so they compare only between sites with like neighbours, and to about 0.03 electron. In our tests an imbalance of under 0.2 electron followed the gradient poorly.", "At Sn, Sb1, Sb2 and Sb3, a coarser mesh of k-points may change the gradient by up to a quarter, or by 0.04 × 10²¹ V/m² where it is small."]}, "run_times": {"this_property": ["r²SCAN+rVV10 single point with electric field gradients, 2 runs (8 atoms, 800 eV cutoff): 86 s (768 k-points) and 1.9 min (1,620 k-points) on 16 vCPUs.", "r²SCAN+rVV10 single point (8 atoms, 336 k-points): 45 s on 4 vCPUs (AMD EPYC).", "Together these used 56 vCPU-minutes."]}}